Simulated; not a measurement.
{"formula": "ScIn2VO6", "space_group": "R3", "property": "electric field gradients and quadrupole couplings", "method": {"name": "r²SCAN+U (U = 1 eV on V)", "program": "dft", "known_error": "In our tests on 74 crystals, none a known magnet or with a U, 83 quadrupole couplings lay typically 10% from the measured ones, but small ones can be far off, and in four salts with nearly degenerate d orbitals Fe's Mössbauer splittings were mostly 1.6 to 3 times too large."}, "notes": ["The gradients are for atoms at rest. Vzz is the tensor's principal value of largest size. A coupling is the size of eQVzz/h, for the isotope's tabulated quadrupole moment Q (Stone, IAEA, INDC(NDS)-0833, 2021). A site's number counts its element's sites in the structure's order.", "Spin–orbit coupling is left out, which can move the gradients at and beside In. In our tests it moved some heavy elements' by next to nothing, and Bi's in Bi₂Se₃ by over half.", "The gradients are those of the magnetic state, whose order, uneven filling of the orbitals or slight distortion can give a site a gradient or an asymmetry that the structure's symmetry forbids. Where it makes a site's atoms differ, the largest is given. An NQR line leaves out the hyperfine field of that order, which would split it.", "The remaining notes are on the crystal's structure and ground state.", "In our tests on oxides, the gap in r²SCAN with a U missed measured ones by 0.5 eV on average, and was about as often too wide as too narrow.", "r²SCAN+U can choose the wrong magnetic order, or give one to a crystal that really has none."], "caution": "The crystal's structure or ground state is in some doubt; see the notes after the results.", "values": {"sites": {"Sc": {"Vzz_1e21_V_per_m2": 1.17, "asymmetry": 0.0, "isotope": "45Sc", "quadrupole_coupling_size_MHz": 6.21, "highest_NQR_line_MHz": 1.33}, "In1": {"Vzz_1e21_V_per_m2": 6.31, "asymmetry": 0.0, "Vzz_axis": "along c", "isotope": "115In", "quadrupole_coupling_size_MHz": 118, "highest_NQR_line_MHz": 19.6}, "In2": {"Vzz_1e21_V_per_m2": 6.95, "asymmetry": 0.0, "Vzz_axis": "along c", "isotope": "115In", "quadrupole_coupling_size_MHz": 130, "highest_NQR_line_MHz": 21.6}, "V": {"Vzz_1e21_V_per_m2": 8.5, "asymmetry": 0.01, "isotope": "51V", "quadrupole_coupling_size_MHz": 10.7, "highest_NQR_line_MHz": 2.29}, "O1": {"Vzz_1e21_V_per_m2": 3.95, "asymmetry": 0.69, "isotope": "17O", "quadrupole_coupling_size_MHz": 2.45, "highest_NQR_line_MHz": 0.682}, "O2": {"Vzz_1e21_V_per_m2": 3.95, "asymmetry": 0.57, "isotope": "17O", "quadrupole_coupling_size_MHz": 2.45, "highest_NQR_line_MHz": 0.695}}}, "structure": {"cell": {"a": 5.355, "c": 14.255}, "sites": [["Sc", "3a", 0, 0, 0], ["In", "3a", 0, 0, 0.2131], ["In", "3a", 0, 0, 0.7173], ["V", "3a", 0, 0, 0.5044], ["O", "9b", 0.015, 0.3774, 0.7698], ["O", "9b", 0.0203, 0.7165, 0.6004]], "relaxed_in": "r²SCAN+U (U = 1 eV on V)", "starting_structure": "a calculated one from the Alexandria database"}, "ground_state": {"method": "r²SCAN+U", "program": "dft", "energy_above_hull_meV_per_atom": 54, "magnetic_order": "antiferromagnetic"}, "notes_on_the_results": {"notes": ["By Löwdin's projections, In1's p orbital along the axis of Vzz holds 0.39 electrons, and the two across it 0.41 each on average; In2's p orbital along the axis of Vzz holds 0.39 electrons, and the two across it 0.41 each on average. These counts move charge from anions to cations, so they compare only between sites with like neighbours, and to about 0.03 electron. In our tests an imbalance of under 0.2 electron followed the gradient poorly.", "The remaining notes are on the crystal's structure and ground state.", "The electrons with a U may settle in several states, and this is the lowest that a search found in this cell."]}, "run_times": {"this_property": ["r²SCAN+U single point with electric field gradients (20 atoms, 200 k-points, spin-polarised): 79 s on 16 vCPUs (AMD EPYC).", "r²SCAN+U single point (20 atoms, 200 k-points, spin-polarised): 97 s on 16 vCPUs (AMD EPYC).", "Together these used 47 vCPU-minutes."]}}